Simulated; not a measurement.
{"formula": "RbSmGeS4", "space_group": "P2_1/m", "property": "relaxed structure and formation energy", "method": {"name": "r²SCAN+rVV10", "program": "our DFT code"}, "notes": ["A learned potential took the relaxation's first steps, and DFT finished it. No distortion of lower symmetry was looked for, except any that an order of spins or orbitals brings, so the crystal may be unstable against one.", "The hull is built from a list of measured and predicted phases of these elements, in the same method. Most of those were relaxed by a learned potential and then loosely by DFT, which in a few left the potential's cell as it was.", "A label such as S1 counts that element's sites, in the structure's order.", "Our list of phases has no other structure of this formula, so none was compared.", "Sm is calculated as trivalent, with its 4f electrons held in the core, so their moment and levels are left out. Its PAW file is pslibrary's, regenerated with an added f projector that was set by agreement with VASP.", "Holding 4f in the core leaves false steps in formation energy from one lanthanide to the next. The energy above the hull mostly cancels these steps. A frozen 4f shell overstates the lanthanides' contraction. In our r²SCAN tests against measured cells, insulators' volumes were typically 2% too large with Pr or Nd and 1 to 2% too small with Dy to Tm, against 0.5% too large with Y, La or Lu. Sm's empty 4f level may really lie below the conduction band, and narrow the gap.", "The gap in r²SCAN+rVV10 is usually too narrow, unless a real 4f level lies inside it."], "structure": {"cell": {"a": 6.5, "b": 6.651, "c": 8.927, "beta": 108.36}, "sites": [["Rb", "2e", 0.2379, 0.25, 0.4383], ["Sm", "2e", 0.2705, 0.25, 0.9484], ["Ge", "2e", 0.7171, 0.25, 0.8242], ["S", "2e", 0.9137, 0.25, 0.6663], ["S", "2e", 0.9228, 0.25, 0.0734], ["S", "4f", 0.4899, 0.5067, 0.7887]], "relaxed_in": "r²SCAN+rVV10", "before_relaxation": {"source": "a calculated one from the Alexandria database", "space_group": "P2_1/m", "cell": {"a": 6.6, "b": 6.757, "c": 9.158, "beta": 107.56}, "sites": [["Rb", "2e", 0.2332, 0.25, 0.4364], ["Sm", "2e", 0.2734, 0.25, 0.9498], ["Ge", "2e", 0.7238, 0.25, 0.8303], ["S", "2e", 0.9232, 0.25, 0.6761], ["S", "2e", 0.9273, 0.25, 0.0724], ["S", "4f", 0.4967, 0.5045, 0.7953]]}}, "values": {"formation_energy_eV_per_atom": -1.485, "energy_above_hull_meV_per_atom": 0, "band_gap_eV": 2.5, "gap_is_direct": false, "least_direct_gap_eV": 2.66, "density_g_per_cm3": 3.96, "volume_Å3_per_atom": 26.16, "magnetic_order_without_4f_moments": "none", "dimensions_of_bonding": 3, "is_polar": false, "nearest_neighbours_Å": {"Ge–S": 2.18, "Sm–S": 2.82, "Rb–S": 3.26}, "neighbours": {"Rb": "8 S at 3.26 to 3.51 Å", "Sm": "8 S (6 at 2.82 to 2.87 and 2 at 3.54 Å) and 2 Ge at 3.41 and 3.42 Å [1 more S at 4.03 Å]", "Ge": "4 S (1 at 2.18 and 3 at 2.21 Å) [GeS₄ tetrahedron, angles 101 to 114°]", "S1": "1 Ge at 2.18 Å, 1 Sm at 2.84 Å and 3 Rb (1 at 3.36 and 2 at 3.51 Å)", "S2": "1 Ge at 2.21 Å, 3 Sm (1 at 2.82 and 2 at 3.54 Å) and 1 Rb at 3.26 Å", "S3": "1 Ge at 2.21 Å, 2 Sm at 2.87 Å and 2 Rb at 3.48 and 3.49 Å"}, "shortest_distances_of_other_pairs_Å": {"Rb–Ge": 3.85}, "lowest_mixture_of_other_formulas": [{"formula": "Rb2Ge2S5", "space_group": "C2/c", "share_of_atoms": 0.643, "formation_energy_eV_per_atom": -0.922, "structure_is_from": "the Materials Project"}, {"formula": "Sm2S3", "space_group": "Pnma", "share_of_atoms": 0.357, "formation_energy_eV_per_atom": -2.435, "structure_is_from": "the Materials Project"}], "energy_above_that_mixture_meV_per_atom": -23}, "notes_on_the_results": {"notes": ["Through its 8 S, Sm shares edges with 4 Sm and 4 Ge, and corners with 2 Sm. Through its 4 S, Ge shares edges with 4 Sm. That count leaves out Rb.", "The formation energy is relative to bcc Rb, rhombohedral Sm, diamond Ge and orthorhombic S₈.", "The relaxed crystal is itself among the listed phases, one from Alexandria.", "No moments survive from a start with parallel spins.", "The band gap is indirect, from Γ to the zone-boundary point k = (0.5, 0, 0). The least direct gap lies at Γ. Here k is in the reciprocal axes of the conventional cell."], "on_the_method": {"known_error": "On compounds with a large volume per atom in our tests, it missed measured formation enthalpies by 0.06 eV per atom and volumes by 1.7% on average. Its competing phases and elements may have used any of our builds. Put on one zero, their energies agreed within 0.13 meV per atom in nine of ten, but about one magnetic run in fifty ended in another state."}}, "run_times": {"relaxation_and_ground_state": ["The learned potential PET-OMat, first guess at the structure, which DFT may not use (14 atoms): 9 s on 4 vCPUs (AMD EPYC).", "Our DFT code, r²SCAN+rVV10 single point (14 atoms, 24 k-points, spin-polarised): 22 s on 4 vCPUs (Intel Xeon).", "Our DFT code, r²SCAN+rVV10 single point (14 atoms, 120 k-points): 4 s on 16 vCPUs (AMD EPYC).", "Our DFT code, r²SCAN+rVV10 relaxation (14 atoms, 24 k-points, 6 steps): 13 s on 16 vCPUs (Intel Xeon).", "Our DFT code, r²SCAN+rVV10 single point with band energies, 2 runs (14 atoms, 24 k-points): 9 s (bands at 75 k-points) and 17 s (bands at 27 k-points) on 16 vCPUs (Intel Xeon).", "Together these used 14 vCPU-minutes."]}}